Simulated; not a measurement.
{"formula": "ZrNbAs", "space_group": "I4/mmm", "property": "orbital make-up of the electronic states", "method": {"name": "r²SCAN, with Löwdin's projections of the states", "program": "our DFT code", "known_error": "In our tests on 61 crystals, our DFT code and VASP agreed within 0.05 eV on a centre and 1 point on a share nine times in ten, but another choice of orbitals often changes a share by 10 to 60% of itself, and typically moves a centre by 0.1 eV, or by 0.3 for an early metal's d and 0.7 for a metal's p."}, "notes": ["Our DFT code projects the states on free atoms' orbitals, made orthogonal by Löwdin's method, and our own script averages over energy, so counts and shares are approximate.", "A shell's centre is the mean energy of the middle 80% of its filled states, over all its element's atoms, and its marks are the means around their 10% and 90% points. Its count includes its share of the bonds, so a formally empty shell has one too.", "Energies are from the Fermi level, and states are counted down to −17 eV. A shell may have gaps between its marks, so its centre is a mean and needn't be a level. Weight in a distant band can pull a mark far out, and the centre too.", "Densities of states are of both spins, and are converged to about 5%, except beside narrow peaks and in dips. Those at the Fermi level are averaged over about 0.1 eV, so beside a steep edge they take in its tail.", "The rest of the states lies in shells that aren't named, such as most elements' outer s, or in no orbital, as between the atoms. Most metals' empty p shells aren't projected on, so their neighbours' counts and shares take in part of that weight."], "caution": "The crystal's structure or ground state is in some doubt; see the notes after the results.", "structure": {"cell": {"a": 3.9, "c": 14.547}, "sites": [["Zr", "4e", 0, 0, 0.1733], ["Nb", "4c", 0, 0.5, 0], ["As", "4e", 0, 0, 0.3633]], "relaxed_in": "r²SCAN", "starting_structure": "a calculated one from the Open Quantum Materials Database"}, "values": {"filled_shells": {"Zr 4d": {"electrons_per_atom": 3.2, "centre_eV": -2.62, "lower_mark_eV": -6.8, "upper_mark_eV": -0.6}, "Nb 4d": {"electrons_per_atom": 4.3, "centre_eV": -2.61, "lower_mark_eV": -5.7, "upper_mark_eV": -0.8}, "As 4s": {"electrons_per_atom": 1.4, "centre_eV": -12.42, "lower_mark_eV": -12.9, "upper_mark_eV": -10.9}, "As 4p": {"electrons_per_atom": 3.7, "centre_eV": -4.62, "lower_mark_eV": -6.0, "upper_mark_eV": -2.9}}, "states_at_the_fermi_level_per_eV_per_atom": 0.49, "mean_states_per_eV_per_atom_in_ranges_from_the_fermi_level": {"−1.5 to 0 eV": 0.5, "−0.3 to 0 eV": 0.41, "0 to 0.3 eV": 0.6, "0 to 1.5 eV": 0.69}, "shares_at_the_fermi_level_percent": {"Zr 4d": 47, "Nb 4d": 40, "As 4p": 6, "As 4s": 1, "the rest": 6}, "states_at_the_fermi_level_per_eV_per_atom_of_its_element": {"Zr 4d": 0.7, "Nb 4d": 0.59, "As 4s": 0.012, "As 4p": 0.088}}, "ground_state": {"method": "r²SCAN", "program": "our DFT code", "energy_above_hull_meV_per_atom": 36, "magnetic_order": "none"}, "notes_on_the_results": {"notes": ["Within 1.5 eV of the Fermi level the density of states, per eV and atom and averaged over about 0.1 eV, is highest (0.90) at +1.45 eV. Within 1.5 eV of the Fermi level it is lowest (0.33) at −0.60 eV.", "The remaining notes are on the crystal's structure and ground state.", "The crystal lies 36 meV per atom above another structure of this formula, one built by analogy with a form of ZrNbP, in space group Pnma."]}, "run_times": {"this_property": ["Our DFT code, r²SCAN single point with density of states (6 atoms, 10×10×10 k-mesh, 17×17×17 k-mesh for the density of states): 25 s on 16 vCPUs (Intel Xeon)."]}}